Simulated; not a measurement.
{"formula": "MnFe3Sb2(PO4)6", "space_group": "P1", "property": "refractive index and optical absorption", "method": {"name": "r²SCAN+U by independent particles, moved to HSE06's gap, without excitons, local fields, phonons or spin–orbit coupling", "program": "dft", "known_error": "We have no test on magnets, and in our tests on 54 other crystals with direct gaps over 1.2 eV, it missed the refractive index measured below the gap by 3% on average."}, "notes": ["In a magnet one shift for all transitions is crude, and those within an ion's own shell, which colour many such crystals, are missing. If p, d or f levels of Sb form a band edge, spin–orbit coupling mixes them, which can brighten a weak or forbidden transition, though not one that parity forbids, and can shrink the spread between polarisations.", "The onsets share the error of HSE06's gap. In our tests on 44 magnetic insulators of 3d metals, HSE06 missed the measured gap, mostly an edge of absorption, by 0.7 eV on average, and was usually too wide.", "Coordinates of k are in the reciprocal axes of the conventional cell.", "The remaining notes are on the crystal's structure and ground state.", "In our tests on oxides, the gap in r²SCAN with a U missed measured ones by 0.5 eV on average, and was about as often too wide as too narrow.", "r²SCAN+U can choose the wrong magnetic order, or give one to a crystal that really has none.", "With a U, an order of the d orbitals can distort a crystal far more than it really does."], "caution": "The crystal's structure or ground state is in some doubt; see the notes after the results.", "structure": {"cell": {"a": 8.44, "b": 8.542, "c": 8.697, "alpha": 115.45, "beta": 90.6, "gamma": 119.53}, "sites": [["Mn", "1a", 0, 0, 0], ["Fe", "1a", 0.1501, 0.2968, 0.5564], ["Fe", "1a", 0.4786, 0.9349, 0.479], ["Fe", "1a", 0.6917, 0.3597, 0.0641], ["Sb", "1a", 0.2927, 0.5882, 0.9802], ["Sb", "1a", 0.8085, 0.6156, 0.4831], ["P", "1a", 0.0842, 0.4592, 0.2875], ["P", "1a", 0.3033, 0.1636, 0.8041], ["P", "1a", 0.3828, 0.1734, 0.3101], ["P", "1a", 0.5959, 0.8796, 0.8093], ["P", "1a", 0.7859, 0.8506, 0.2721], ["P", "1a", 0.8615, 0.4059, 0.7401], ["O", "1a", 0.0705, 0.3101, 0.1025], ["O", "1a", 0.0764, 0.4716, 0.759], ["O", "1a", 0.1112, 0.4058, 0.4263], ["O", "1a", 0.1311, 0.9944, 0.8208], ["O", "1a", 0.2133, 0.0606, 0.1525], ["O", "1a", 0.2288, 0.6815, 0.3379], ["O", "1a", 0.2415, 0.3055, 0.7831], ["O", "1a", 0.3588, 0.2949, 0.4878], ["O", "1a", 0.3608, 0.0681, 0.6457], ["O", "1a", 0.4313, 0.0254, 0.3113], ["O", "1a", 0.4562, 0.6964, 0.8416], ["O", "1a", 0.4616, 0.3233, 0.9779], ["O", "1a", 0.5123, 0.8153, 0.6214], ["O", "1a", 0.5616, 0.3522, 0.2956], ["O", "1a", 0.5906, 0.8083, 0.2885], ["O", "1a", 0.6155, 0.0776, 0.9509], ["O", "1a", 0.7354, 0.1777, 0.6114], ["O", "1a", 0.7867, 0.8971, 0.82], ["O", "1a", 0.7884, 0.6583, 0.2397], ["O", "1a", 0.8268, 0.8974, 0.1216], ["O", "1a", 0.8358, 0.5321, 0.671], ["O", "1a", 0.8459, 0.469, 0.9289], ["O", "1a", 0.8859, 0.4386, 0.2844], ["O", "1a", 0.9434, 0.0236, 0.4481]], "relaxed_in": "r²SCAN+U (U = 1.7 eV on Mn and 2.5 eV on Fe)", "starting_structure": "a calculated one from the Materials Project"}, "values": {"refractive_index_at_long_wavelengths": 1.8, "electronic_permittivity": 3.25, "refractive_index_at_589_nm": 1.85, "refractive_index_at_589_nm_by_polarisation": {"at 23° from b": 1.8, "at 32° from a": 1.86, "at 24° from c": 1.89}, "birefringence_at_long_wavelengths": 0.071, "birefringence_at_589_nm": 0.081, "abbe_number": 23, "onset_of_direct_absorption_at_1_per_μm_eV": 3.51, "onset_above_band_gap_eV": 0.09, "onset_of_direct_absorption_at_10_per_μm_eV": 4.33, "direct_absorption_at_589_nm_per_μm": 0, "efficiency_of_an_ideal_solar_cell_0.5_μm_thick_by_direct_absorption_percent": 1.0}, "ground_state": {"method": "r²SCAN+U", "program": "dft", "energy_above_hull_meV_per_atom": 57, "magnetic_order": "ferrimagnetic", "kind_of_order_is_decided_in_this_method": false}, "notes_on_the_results": {"notes": ["Every transition is moved up by 1.42 eV, which makes the least direct gap 3.46 eV, as in HSE06. The band gap in HSE06 is 3.42 eV, and without phonons nothing is absorbed between the two.", "The transition across r²SCAN+U's least direct gap, at the zone-boundary point k = (0, 0.5, 0), is weak: its Kane energy 2|p|²/m is 0.03 eV, as a mean over polarisations. No transition at that point up to 3.0 eV higher has a mean Kane energy of 1 eV.", "Some polarisation reaches 1 per μm at 3.48 eV, and at 4.12 eV all of them do, a spread of 0.64 eV. The first polarisation lies at 17° from a and the last at 39° from b, 79° apart. In between, the strongest absorption falls back to 1.0 per μm, at 3.69 eV.", "Up to 10 eV, the mean ε₂, smoothed by 0.1 eV, has peaks of 2.2 at 7.4 eV and 2.4 at 8.6 eV.", "The remaining notes are on the crystal's structure and ground state.", "The crystal's relaxation began in space group R3 with 36 atoms in the primitive cell, and didn't keep that symmetry.", "The magnetic order is undecided, since the lowest states are too close to rank with confidence."]}, "run_times": {"this_property": ["HSE06 single point with band energies (36 atoms, 3×3×3 k-mesh, bands at 9 k-points, spin-polarised): 1.9 min on 32 vCPUs (AMD EPYC).", "r²SCAN+U single point with independent-particle optics (36 atoms, 90 k-points, 45-point k-mesh for the optics, 257 bands, k·p interpolation between the k-points, spin-polarised): 3.2 min on 16 vCPUs (AMD EPYC).", "r²SCAN+U single point with independent-particle optics (36 atoms, 90 k-points, 1 k-point for the optics, 71 empty bands, spin-polarised): 4.0 min on 16 vCPUs (AMD EPYC).", "Together these used 2.9 vCPU-hours."]}}